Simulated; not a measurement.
{"formula": "Sr3NbO6", "space_group": "P2_1/c", "property": "band gap", "method": {"name": "HSE06, without phonons or spin–orbit coupling", "program": "dft", "known_error": "We have no test on such magnets, and in our tests on 44 magnetic insulators of 3d metals HSE06 missed the measured gap by 0.7 eV on average."}, "notes": ["The remaining notes are on the crystal's structure and ground state.", "Without a U, r²SCAN can turn an insulating oxide or halide with moments into a metal.", "r²SCAN can give a metal moments that are too large, or that the real one lacks, and can choose the wrong order."], "caution": "The crystal's structure or ground state is in some doubt; see the notes after the results.", "structure": {"cell": {"a": 5.885, "b": 6.162, "c": 10.211, "beta": 124.61}, "sites": [["Sr", "2a", 0, 0, 0], ["Sr", "4e", 0.2222, 0.0544, 0.7414], ["Nb", "2d", 0.5, 0, 0.5], ["O", "4e", 0.1797, 0.1767, 0.4521], ["O", "4e", 0.258, 0.7353, 0.4289], ["O", "4e", 0.3923, 0.054, 0.2791]], "relaxed_in": "r²SCAN", "starting_structure": "a calculated one from the Alexandria database"}, "values": {"band_gap_eV": 0.36, "gap_type": "direct", "valence_top_at": "Γ", "conduction_bottom_at": "Γ", "least_direct_gap_eV": 0.36, "sizes_of_the_largest_moments_within_atomic_spheres_μB": {"O": 0.26}}, "ground_state": {"method": "r²SCAN", "program": "dft", "energy_above_hull_meV_per_atom": 93, "band_gap_eV": 0.0, "magnetic_order": "ferromagnetic", "kind_of_order_is_decided_in_this_method": false}, "notes_on_the_results": {"notes": ["Both edges belong to the minority spin.", "The remaining notes are on the crystal's structure and ground state.", "The magnetic order is undecided, since the lowest states are too close to rank with confidence."]}, "run_times": {"this_property": ["HSE06 single point with band energies, 3 runs (20 atoms, 60 k-points, spin-polarised): from 96 s (bands at 5 k-points) to 1.9 min (bands at 10 k-points) on 16 vCPUs (AMD EPYC), summing to 5.2 min.", "PBEsol+U single point (20 atoms, 8 k-points, spin-polarised): 5 s on 4 vCPUs (AMD EPYC).", "HSE06 single point (20 atoms, 60 k-points, spin-polarised): 5.8 min on 16 vCPUs (AMD EPYC).", "Together these used 2.9 vCPU-hours."]}}